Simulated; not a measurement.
{"title": "Co-reactant's ligand exchange, on α-cristobalite SiO₂(101) with 4.9 single silanols per nm²: first SiI₄ binds at O–H and loses I as HI; and in this step NH₃ replaces the grafted group's I with NH₂, releasing HI", "sort": "co-reactant's ligand exchange", "process": "Steps of this sort occur in a co-reactant's half-cycle of atomic layer deposition. These molecules and this surface are one of many combinations that were calculated for comparison, and need not be a working process.", "equation": "O–SiI₃* + NH₃ → O–SiI₂(NH₂)* + HI", "notation": "A star marks what is bound to the surface. The atoms before a grafted atom count the surface's hydrogens that its ligands have taken, and it may be bonded to more.", "surface": "α-cristobalite SiO₂(101) with 4.9 single silanols per nm², carrying the product of O–H* + SiI₄ → O–SiI₃* + HI. Its Si atom is bonded to one O of the face's own", "molecules": ["SiI₄, silicon tetraiodide", "NH₃, ammonia", "HI, hydrogen iodide"], "series": [{"series": "on several surfaces: first SiI₄ binds at X–H and loses I as HI; and in this step NH₃ replaces the grafted group's I with NH₂, releasing HI", "what_changes": "the surface", "here": "α-cristobalite SiO₂(101) with 4.9 single silanols per nm²"}, {"series": "on α-cristobalite SiO₂(101) with 4.9 single silanols per nm²: first MI₄ binds at O–H and loses I as HI; and in this step NH₃ replaces the grafted group's I with NH₂, releasing HI", "what_changes": "the central atom M", "here": "Si"}, {"series": "on α-cristobalite SiO₂(101) with 4.9 single silanols per nm²: first SiL₄ binds at O–H and loses L as HL; and in this step NH₃ replaces the grafted group's L with NH₂, releasing HL", "what_changes": "the ligand L", "here": "I"}, {"series": "on α-cristobalite SiO₂(101) with 4.9 single silanols per nm²: first a precursor of Si binds at O–H and loses I as HI; and in this step NH₃ replaces the grafted group's I with NH₂, releasing HI", "what_changes": "the rest of the precursor", "here": "SiI₄"}, {"series": "on α-cristobalite SiO₂(101) with 4.9 single silanols per nm²: first SiI₄ binds at O–H and loses I as HI; and in this step HY replaces the grafted group's I with Y, releasing HI", "what_changes": "the molecule HY", "here": "NH₃"}], "method": {"slab": "The slab was cut from the bulk crystal, with two sheets of tetrahedra. Its lowest layers are held at the bulk's places, and their cut bonds are capped with H. Its top was annealed with the learned potential PET-MAD-S 1.6, and r²SCAN+rVV10 then chose among several forms. The cell has r²SCAN+rVV10's own lattice constants. For this record DFT relaxed all but the 40 held atoms of the slab's 115 (Si₃₃H₁₅O₆₄I₃), in a periodic cell of 12.86 by 12.86 Å at 99° (1.63 nm²) that is 25 Å high. Any DFT that went into making the slab beforehand, as for its lattice constants, was done in our DFT code, another plane-wave PAW code.", "dft": "Plane-wave PAW DFT in VASP 6.6.1, with a cutoff of 500 eV, the Γ point alone, Gaussian smearing of 0.01 eV and a dipole correction. Each gas is one molecule in a box, at the same cutoff. The PAW datasets are VASP's H_GW, I, N_GW_new, O_GW_new and Si, whose projectors are applied in real space on slabs. Structures were converged on r²SCAN+rVV10's own forces, to 0.03 eV/Å unless a doubt says otherwise, by our optimiser, in which a learned potential only chooses the next point. Each energy is then a single point from a fresh start, with its total moment held at a whole number. Where a closed shell on a slab had orbitals that polarise easily, or a narrow gap, a start with opposed moments was tried too, and a triplet if that won, if the gap was narrow or, in r²SCAN+rVV10, if one atom had filled and empty levels close together. A molecule with a small gap was tried at other total moments. Other methods began from r²SCAN+rVV10's moments, and on a slab kept an open shell's total. The lowest state is given, and that search can miss a lower one. The values in HSE06-D3(BJ), rev-vdW-DF2 and RPBE are such single points on r²SCAN+rVV10's structures, and not those methods' own minima or saddles. RPBE has no dispersion term, so can put a state that dispersion binds, as it does a large adsorbed molecule, far too high. Short launches in RPBE start each run, seed its spins, and print the charges of r²SCAN+rVV10's orbitals, which they then hold still. Their energies and forces, of which VASP can warn, aren't used.", "search": "Paths were searched with the potential PET-MAD (PET-MAD-S 1.6, learned from r²SCAN without spin), with D3(BJ) added. From 8 choices of reacting atoms it relaxed 232 poses with the bonds half made, tried to climb from 33 of them to saddles, and drove the bonds from 20 other starts, and found 29 paths, repeats included. The choices were of these sorts: at the grafted Si, with the molecule's hydrogen going straight to the I; at the grafted Si, with the molecule's proton passed on by an OH bonded to one Si. A second learned potential made 163 further searches for saddles and relaxed 200 poses of the adsorbed gas. 10 of the lowest paths were then tried in DFT. Each saddle has a negative curvature in DFT, and was followed down on both sides. A lower path, or another reaction altogether, may exist. Any barrier between the gas and the path's start wasn't searched for in DFT.", "clusters": "A value “on a cluster” is the slab's in HSE06-D3(BJ), plus the named method's less HSE06-D3(BJ)'s on H8I3NO2Si2, which is cut from each structure around the reacting atoms, with H on its 4 cut bonds. A gas is its own cluster. Those runs are PySCF's, all-electron and scalar-relativistic (X2C), with density fitting and no counterpoise correction. The functionals are in x2c-TZVPPall with added diffuse functions, and the VV10 and rVV10 terms are evaluated on densities that were converged without them. CCSD(T) is on restricted Hartree–Fock orbitals in x2c-TZVPPall, with a frozen core, and without the empty natural orbitals that MP2 and HSE06 hardly fill. MP2 adds those orbitals and the step to x2c-QZVPPall with diffuse functions, without extrapolating. Whatever the cluster leaves out, such as most of a molecule's binding by dispersion, stays the hybrid's. In six other cases, ωB97M-V's values on a cluster lay a mean 0.07 eV (6%) from its values on the whole slab in our DFT code, mostly binding more, and 0.19 eV (25%) for one adsorption.", "zero_point_terms": "They are harmonic, from the vibrations of 12 atoms at and around the reacting bonds, with all the others held. Each is for r²SCAN+rVV10's own states, and needn't suit a method whose value is between others. DFT's are from central differences of 0.03 Å, which soften the turning of an X–H, so that a free H₂'s or HF's reads up to about 200i cm⁻¹. "}, "known_errors": ["This sort of step missed our check against measurements. Against 4 measured apparent activation energies, of silanes with silica's OH and of water with Al–CH₃, with zero-point terms added, r²SCAN+rVV10 was off by 0.27 eV on average (31% of their mean size), and too low in 2. On the same structures the error was 0.26 eV (30%) in HSE06-D3(BJ), 0.28 eV (33%) in rev-vdW-DF2, 0.48 eV (56%) in RPBE. Of 5 differences over 0.3 eV between those cases, r²SCAN+rVV10 had the right sign in 3, and was off by 0.45 eV (55%) on average. One reference was measured in supercritical CO₂, and one is our slope through two measured rates. No barrier of a metal precursor, or on a nitride, was checked. As a rough test of energies, one molecule's ligand exchanges in r²SCAN+rVV10 released this share of a whole cycle's measured heat, which includes the film's condensation: 72% for Al₂O₃. These checks, and any counts of repeated searches, are from calculations in our DFT code, another code. On our DFT code's structures for 81 cases, VASP's barriers and energies differed from that code's by a mean 0.016 eV in r²SCAN+rVV10 (1.4% of their mean size), by 0.009 eV or less in HSE06-D3(BJ) and RPBE (under 1%), and by 0.031 eV in rev-vdW-DF2 (3%). In the 38 quickest of 64 cases that were repeated whole, r²SCAN+rVV10's values differed by a median 0.013 eV (1%). But three of those searches ended with another path or site, and had values up to fourfold, or 1.5 eV, apart.", "In 97 random steps of this kind, searched with one potential, a second search with twice the tries found a path more than 0.1 eV lower, or one with no barrier, in 16, where barriers averaged 0.9 eV. Three slower ones hadn't ended, and neither search can find a mechanism that wasn't among its routes.", "In our DFT code, a finer k-mesh moved barriers and reaction energies by under 0.01 eV on average (under 1%), and by 0.17 eV at most.", "Energies are electronic ones, extrapolated to no smearing, with no zero-point, thermal or entropy terms and no spin–orbit coupling. They hold for this slab and coverage, and the slab's size wasn't varied for this case."], "reacting_bonds": {"site_and_mechanism": "at the grafted Si, with the molecule's proton passed on by an OH bonded to one Si", "bonds_to_form": ["Si112–N116", "H117–O105", "H102–I114"], "bonds_to_break": ["N116–H117", "O105–H102", "Si112–I114"]}, "outcome": "Three saddles were found on the path.", "values": [{"quantity": "barrier", "definition": "The energy of saddle 1 less that of the adsorbed complex. It's the path's largest rise from a minimum to a later saddle. The path itself starts 0.13 eV above the latter, and no barrier between those two was calculated.", "eV": null}, {"quantity": "saddle's energy from the gas", "definition": "The energy of saddle 1 less that of the reactants apart. It's negative where the saddle lies below the gas's level.", "eV": {"r²SCAN+rVV10": -0.08, "CCSD(T) on a cluster": -0.04, "HSE06-D3(BJ)": -0.07, "rev-vdW-DF2": -0.04, "RPBE": 0.4, "ωB97M-V on a cluster": -0.09}, "agreement": "The slab's 3 methods with dispersion agree on the sign, and span 0.04 eV. RPBE, without dispersion, has the opposite sign to r²SCAN+rVV10.", "zero_point_term_to_add_eV": {"r²SCAN+rVV10": 0.07}}, {"quantity": "reverse barrier, out of an earlier well", "definition": "The energy of saddle 1 less that of intermediate 3. It's the largest such rise on the way back from the path's end. Intermediate 3 comes before the step's own change is complete, and from the path's end back to it the largest rise is only 0.03 eV in r²SCAN+rVV10.", "eV": {"r²SCAN+rVV10": 0.7, "CCSD(T) on a cluster": 0.61, "HSE06-D3(BJ)": 0.7, "rev-vdW-DF2": 0.59, "RPBE": 0.55, "ωB97M-V on a cluster": 0.64}, "agreement": "The slab's 3 methods with dispersion span 0.11 eV, or 16% of r²SCAN+rVV10's value.", "zero_point_term_to_add_eV": {"r²SCAN+rVV10": -0.06}}, {"quantity": "largest rise", "definition": "Each method's own largest rise from one state to a later one, between the reactants and the products, among the states that it calculated. In r²SCAN+rVV10 it's from intermediate 3 to the products apart.", "eV": null}, {"quantity": "adsorption energy", "definition": "The energy of the adsorbed complex less that of the reactants apart. It's negative where the gas binds. In that state Si112–N116 formed already, though none of the step's bonds has parted. Only places near the reacting sites were searched.", "eV": {"r²SCAN+rVV10": -0.75, "CCSD(T) on a cluster": -0.65, "HSE06-D3(BJ)": -0.74, "rev-vdW-DF2": -0.71, "RPBE": -0.18}, "zero_point_term_to_add_eV": {"r²SCAN+rVV10": 0.15}}, {"quantity": "reaction energy", "definition": "The energy of the products apart less that of the reactants apart. It's negative where the step releases energy. The surface after was relaxed from this path's end, and may not be in its lowest form.", "eV": {"r²SCAN+rVV10": -0.1, "CCSD(T) on a cluster": -0.07, "HSE06-D3(BJ)": 0.04, "rev-vdW-DF2": -0.02, "RPBE": -0.03, "ωB97M-V on a cluster": -0.05}, "agreement": "The slab's 3 methods with dispersion disagree on the sign, and span 0.14 eV.", "zero_point_term_to_add_eV": {"r²SCAN+rVV10": -0.06}}, {"quantity": "reaction energy to the lowest product found", "definition": "The same equation's energy, to the lowest product of a separate search over sites and conformers, which a learned potential proposed and DFT relaxed. No path to that product was calculated. This case's series take this value. Its route or site, before it relaxed: at the grafted Si, with the molecule's proton passed on by an OH bonded to one Si. In it O105 is bonded to H117 and Si81; Si112 is bonded to O98, N116, I113 and I115; N116 is bonded to H119, H118 and Si112; H117 is bonded to O105.", "eV": {"r²SCAN+rVV10": -0.19, "HSE06-D3(BJ)": -0.04, "rev-vdW-DF2": -0.11, "RPBE": -0.1}, "agreement": "The slab's 3 methods with dispersion agree on the sign, and span 0.15 eV, or 79% of r²SCAN+rVV10's value. RPBE, without dispersion, has the same sign as r²SCAN+rVV10."}, {"quantity": "reaction energy before anything leaves", "definition": "The energy of the path's end less that of the reactants apart.", "eV": {"r²SCAN+rVV10": -0.5, "CCSD(T) on a cluster": -0.48, "HSE06-D3(BJ)": -0.47, "rev-vdW-DF2": -0.4, "RPBE": 0.0, "ωB97M-V on a cluster": -0.47}, "agreement": "The slab's 3 methods with dispersion agree on the sign, and span 0.10 eV, or 20% of r²SCAN+rVV10's value.", "zero_point_term_to_add_eV": {"r²SCAN+rVV10": -0.02}}, {"quantity": "desorption energy of what leaves", "definition": "The energy of the products apart less that of the path's end. It includes the surface's relaxation afterwards, and no barrier to it was searched for.", "eV": {"r²SCAN+rVV10": 0.4, "CCSD(T) on a cluster": 0.41, "HSE06-D3(BJ)": 0.51, "rev-vdW-DF2": 0.37, "RPBE": -0.03, "ωB97M-V on a cluster": 0.42}, "agreement": "The slab's 3 methods with dispersion agree on the sign, and span 0.14 eV, or 35% of r²SCAN+rVV10's value.", "zero_point_term_to_add_eV": {"r²SCAN+rVV10": -0.04}}], "rate_constants": {"about": "log₁₀ of rates in s⁻¹ over one saddle at one site, by harmonic transition-state theory. Each takes its method's energies, and r²SCAN+rVV10's quantum vibrations of the atoms that the zero-point terms cover, with those under 50 cm⁻¹ raised to that. The spread is that of the methods with dispersion. It isn't the whole error, since tunnelling, other paths, anharmonic motion and the other atoms' entropy are left out. None is given where a barrier is too low for the theory, or from a molecule that the method binds by under 3kT. They haven't been checked against measurements, and aren't rates of growth or etching.", "tables": [{"of": "From the gas over saddle 1. It's for a free site and an ideal gas at 1 Torr, and holds while adsorbed molecules mostly desorb again. None is given where they would mostly fill the site.", "rates": [{"celsius": 100, "log10_per_second": {"r²SCAN+rVV10": 2.9, "CCSD(T) on a cluster": 2.4, "HSE06-D3(BJ)": 2.7, "rev-vdW-DF2": 2.3, "RPBE": -3.6, "ωB97M-V on a cluster": 3.0}, "spread_in_decades": 0.7}, {"celsius": 200, "log10_per_second": {"r²SCAN+rVV10": 2.9, "CCSD(T) on a cluster": 2.5, "HSE06-D3(BJ)": 2.8, "rev-vdW-DF2": 2.4, "RPBE": -2.2, "ωB97M-V on a cluster": 3.0}, "spread_in_decades": 0.6}, {"celsius": 300, "log10_per_second": {"r²SCAN+rVV10": 3.0, "CCSD(T) on a cluster": 2.6, "HSE06-D3(BJ)": 2.8, "rev-vdW-DF2": 2.5, "RPBE": -1.3, "ωB97M-V on a cluster": 3.0}, "spread_in_decades": 0.5}, {"celsius": 400, "log10_per_second": {"r²SCAN+rVV10": 3.0, "CCSD(T) on a cluster": 2.7, "HSE06-D3(BJ)": 2.9, "rev-vdW-DF2": 2.6, "RPBE": -0.6, "ωB97M-V on a cluster": 3.1}, "spread_in_decades": 0.5}]}, {"of": "Backwards from intermediate 3 over saddle 1.", "rates": [{"celsius": 100, "log10_per_second": {"r²SCAN+rVV10": 4.8, "CCSD(T) on a cluster": 6.0, "HSE06-D3(BJ)": 4.8, "rev-vdW-DF2": 6.3, "RPBE": null, "ωB97M-V on a cluster": 5.7}, "spread_in_decades": 1.5}, {"celsius": 200, "log10_per_second": {"r²SCAN+rVV10": 6.9, "CCSD(T) on a cluster": 7.8, "HSE06-D3(BJ)": 6.8, "rev-vdW-DF2": 8.0, "RPBE": null, "ωB97M-V on a cluster": 7.6}, "spread_in_decades": 1.2}, {"celsius": 300, "log10_per_second": {"r²SCAN+rVV10": 8.2, "CCSD(T) on a cluster": 9.0, "HSE06-D3(BJ)": 8.2, "rev-vdW-DF2": 9.2, "RPBE": null, "ωB97M-V on a cluster": 8.8}, "spread_in_decades": 1.0}, {"celsius": 400, "log10_per_second": {"r²SCAN+rVV10": 9.2, "CCSD(T) on a cluster": 9.9, "HSE06-D3(BJ)": 9.2, "rev-vdW-DF2": 10.0, "RPBE": null, "ωB97M-V on a cluster": 9.7}, "spread_in_decades": 0.8}]}]}, "notes": ["Where two minima follow each other on the path, the saddle between them wasn't located. They can differ in conformation or in bonding.", "HSE06-D3(BJ)'s exact exchange is on VASP's coarser grid (PRECFOCK = Fast). "], "states": {"about": "All of these are r²SCAN+rVV10's, unless a key names another method. An atom's number is its place in the cell, and a bonded neighbour is any atom within about 1.3 times the sum of the covalent radii, which at a saddle can be a mere contact. Energies count from the surface before the step, with any arriving gas far away. An imaginary wavenumber is from DFT's curvature along a direction that the optimiser's model gave, so its size is roughly a lower limit. Stiff vibrations are the harmonic ones above 1300 cm⁻¹, of the atoms around the reacting bonds alone. A slab's gap and edges are those of the whole thin slab at its k-points, surface states and underside included, so they aren't the material's own. Where a molecule has no bound empty level, its LUMO is a state of its box. The dipole is the whole cell's, and is positive where its positive end is on top. Bader's charges are from VASP's smooth valence density, in basins that critic2 found, and in tests lay up to 0.23 e from those of our DFT code (about 6% of Si's, and 10% of H's). ", "in_order": [{"state": "the surface before the step", "is": "a minimum", "lengths_Å": {"H102–I114": 4.03, "O105–H102": 0.97, "Si112–I114": 2.45}, "stiff_vibrations_per_cm": [3758], "bonded_neighbours_Å": {"H102": "O105 0.97", "O105": "H102 0.97, Si81 1.62", "Si112": "O98 1.61, I115 2.43, I113 2.43, I114 2.45", "I114": "Si112 2.45"}, "bader_charges_e": {"O105": -1.5, "Si112": 2.34, "I114": -0.49}, "gap_eV": {"r²SCAN+rVV10": 4.09, "HSE06-D3(BJ)": 4.74}, "band_edges_from_the_vacuum_eV": {"r²SCAN+rVV10": {"highest_filled": -6.91, "lowest_empty": -2.83}, "HSE06-D3(BJ)": {"highest_filled": -7.37, "lowest_empty": -2.63}}, "dipole_e_Å": -0.05}, {"state": "the arriving gas", "is": "a molecule of NH₃", "lengths_Å": {"N116–H117": 1.01}, "stiff_vibrations_per_cm": [1663, 1665, 3449, 3570, 3574], "bonded_neighbours_Å": {"N116": "H118 1.01, H117 1.01, H119 1.01", "H117": "N116 1.01"}, "bader_charges_e": {"N116": -1.23, "H117": 0.41}, "homo_lumo_gap_eV": {"r²SCAN+rVV10": 6.21, "HSE06-D3(BJ)": 6.75}}, {"state": "the adsorbed complex", "is": "a minimum off the path, the lowest that was found with the gas whole, which may lie at another site", "energy_eV": -0.75, "lengths_Å": {"N116–H117": 1.02, "N116–Si112": 2.01, "H117–Si112": 2.54}, "stiff_vibrations_per_cm": [1364, 1618, 1635, 3315, 3395, 3485, 3519], "bonded_neighbours_Å": {"Si112": "O98 1.63, N116 2.01, I113 2.48, I115 2.49, I114 2.71", "N116": "H117 1.02, H119 1.03, H118 1.03, Si112 2.01", "H117": "N116 1.02"}, "bader_charges_e": {"Si112": 2.36, "N116": -1.41, "H117": 0.48, "sum over the atoms from the gas": 0.04}, "gap_eV": {"r²SCAN+rVV10": 3.37, "HSE06-D3(BJ)": 4.03}, "dipole_e_Å": -0.25}, {"state": "the path's start", "is": "a minimum", "energy_eV": -0.62, "lengths_Å": {"Si112–N116": 5.06, "H117–O105": 3.31, "H102–I114": 3.9, "N116–H117": 1.02, "O105–H102": 1.01, "Si112–I114": 2.44}}, {"state": "saddle 1", "is": "a saddle", "energy_eV": -0.08, "lengths_Å": {"Si112–N116": 2.89, "H117–O105": 2.38, "H102–I114": 2.93, "N116–H117": 1.02, "O105–H102": 0.96, "Si112–I114": 2.46}, "angles_deg": {"H117–N116–Si112": 133, "I114–Si112–N116": 77, "N116–H117–O105": 127, "H102–O105–H117": 61, "O105–H102–I114": 150, "Si112–I114–H102": 80}, "stiff_vibrations_per_cm": [1649, 1652, 3423, 3527, 3546, 3758], "bonded_neighbours_Å": {"H102": "O105 0.96", "O105": "H102 0.96, Si81 1.62", "Si112": "O98 1.61, I115 2.45, I114 2.46, I113 2.49", "I114": "Si112 2.46", "N116": "H119 1.02, H118 1.02, H117 1.02", "H117": "N116 1.02"}, "bader_charges_e": {"H102": 0.68, "O105": -1.49, "Si112": 2.31, "I114": -0.48, "N116": -1.3, "H117": 0.47}, "gap_eV": {"r²SCAN+rVV10": 3.65, "HSE06-D3(BJ)": 4.32}, "dipole_e_Å": 0.07}, {"state": "intermediate 1", "is": "a minimum", "energy_eV": -0.65, "lengths_Å": {"Si112–N116": 1.96, "H117–O105": 1.82, "H102–I114": 2.98, "N116–H117": 1.03, "O105–H102": 0.97, "Si112–I114": 2.55}}, {"state": "saddle 2", "is": "a saddle", "energy_eV": -0.32, "lengths_Å": {"Si112–N116": 1.88, "H117–O105": 1.8, "H102–I114": 2.42, "N116–H117": 1.04, "O105–H102": 0.99, "Si112–I114": 3.23}, "angles_deg": {"H117–N116–Si112": 111, "I114–Si112–N116": 72, "N116–H117–O105": 170, "H102–O105–H117": 84, "O105–H102–I114": 147, "Si112–I114–H102": 85}, "stiff_vibrations_per_cm": [1405, 1589, 1634, 3022, 3290, 3360, 3475], "bonded_neighbours_Å": {"H102": "O105 0.99", "O105": "H102 0.99, Si81 1.63", "Si112": "O98 1.61, N116 1.88, I113 2.45, I115 2.50", "I114": "none", "N116": "H118 1.02, H119 1.03, H117 1.04, Si112 1.88", "H117": "N116 1.04"}, "bader_charges_e": {"H102": 0.65, "O105": -1.5, "Si112": 2.44, "I114": -0.62, "N116": -1.56, "H117": 0.57}, "gap_eV": {"r²SCAN+rVV10": 2.82, "HSE06-D3(BJ)": 3.45}, "dipole_e_Å": -0.1}, {"state": "intermediate 2", "is": "a minimum", "energy_eV": -0.77, "lengths_Å": {"Si112–N116": 1.82, "H117–O105": 1.95, "H102–I114": 2.51, "N116–H117": 1.04, "O105–H102": 0.99, "Si112–I114": 4.4}}, {"state": "intermediate 3", "is": "a minimum", "energy_eV": -0.79, "lengths_Å": {"Si112–N116": 1.83, "H117–O105": 1.57, "H102–I114": 2.42, "N116–H117": 1.08, "O105–H102": 1.0, "Si112–I114": 5.4}, "stiff_vibrations_per_cm": [1462, 1604, 1664, 2498, 3024, 3279, 3475], "bonded_neighbours_Å": {"H102": "O105 1.00", "O105": "H102 1.00, Si81 1.64", "Si112": "O98 1.60, N116 1.83, I113 2.39, I115 2.40", "I114": "none", "N116": "H118 1.02, H119 1.03, H117 1.08, Si112 1.83", "H117": "N116 1.08"}, "bader_charges_e": {"H102": 0.65, "O105": -1.49, "Si112": 2.61, "I114": -0.74, "N116": -1.58, "H117": 0.59}, "gap_eV": {"r²SCAN+rVV10": 2.77, "HSE06-D3(BJ)": 3.38}, "dipole_e_Å": -0.02}, {"state": "saddle 3", "is": "a saddle", "energy_eV": -0.47, "lengths_Å": {"Si112–N116": 1.74, "H117–O105": 1.02, "H102–I114": 1.8, "N116–H117": 1.66, "O105–H102": 1.38, "Si112–I114": 5.21}, "angles_deg": {"H117–N116–Si112": 113, "I114–Si112–N116": 70, "N116–H117–O105": 175, "H102–O105–H117": 110, "O105–H102–I114": 172, "Si112–I114–H102": 45}, "imaginary_wavenumber_per_cm": 319, "stiff_vibrations_per_cm": [1310, 1574, 2672, 3388, 3524], "bonded_neighbours_Å": {"H102": "I114 1.80", "O105": "H117 1.02, Si81 1.65", "Si112": "O98 1.62, N116 1.74, I113 2.42, I115 2.43", "I114": "H102 1.80", "N116": "H118 1.02, H119 1.02, Si112 1.74", "H117": "O105 1.02"}, "bader_charges_e": {"H102": 0.31, "O105": -1.44, "Si112": 2.66, "I114": -0.39, "N116": -1.66, "H117": 0.68}, "gap_eV": {"r²SCAN+rVV10": 4.41, "HSE06-D3(BJ)": 5.05}, "dipole_e_Å": -0.1}, {"state": "the path's end", "is": "a minimum", "energy_eV": -0.5, "lengths_Å": {"Si112–N116": 1.72, "H117–O105": 0.99, "H102–I114": 1.66, "N116–H117": 1.78, "O105–H102": 1.84, "Si112–I114": 5.44}, "stiff_vibrations_per_cm": [1572, 1894, 3116, 3410, 3545], "bonded_neighbours_Å": {"H102": "I114 1.66", "O105": "H117 0.99, Si81 1.62", "Si112": "O98 1.62, N116 1.72, I113 2.43, I115 2.44", "I114": "H102 1.66", "N116": "H118 1.01, H119 1.02, Si112 1.72", "H117": "O105 0.99"}, "bader_charges_e": {"H102": 0.1, "O105": -1.49, "Si112": 2.67, "I114": -0.11, "N116": -1.68, "H117": 0.68}, "gap_eV": {"r²SCAN+rVV10": 4.79, "HSE06-D3(BJ)": 5.43}, "dipole_e_Å": 0.07}, {"state": "the surface after the step", "is": "a minimum", "lengths_Å": {"Si112–N116": 1.71, "H117–O105": 0.98, "N116–H117": 1.86}, "stiff_vibrations_per_cm": [1571, 3363, 3427, 3562], "bonded_neighbours_Å": {"O105": "H117 0.98, Si81 1.60", "Si112": "O98 1.62, N116 1.71, I115 2.44, I113 2.44", "N116": "H118 1.01, H119 1.02, Si112 1.71", "H117": "O105 0.98"}, "bader_charges_e": {"O105": -1.52, "Si112": 2.67, "N116": -1.67}, "gap_eV": {"r²SCAN+rVV10": 4.89, "HSE06-D3(BJ)": 5.55}, "band_edges_from_the_vacuum_eV": {"r²SCAN+rVV10": {"highest_filled": -6.89, "lowest_empty": -2.0}, "HSE06-D3(BJ)": {"highest_filled": -7.36, "lowest_empty": -1.82}}, "dipole_e_Å": 0.06}, {"state": "the leaving gas", "is": "a molecule of HI", "lengths_Å": {"H102–I114": 1.61}, "stiff_vibrations_per_cm": [2344], "bonded_neighbours_Å": {"H102": "I114 1.61", "I114": "H102 1.61"}, "bader_charges_e": {"H102": -0.04, "I114": 0.04}, "homo_lumo_gap_eV": {"r²SCAN+rVV10": 5.61, "HSE06-D3(BJ)": 6.2}}]}, "structures": {"about": "Positions in Å of the reacting groups and the atoms that hold them, with the vacuum along +z. The slab is periodic in its plane, so two bonded atoms may be printed a cell apart. The minima and saddles are r²SCAN+rVV10's.", "the path's start": "Si81 5.05 12.33 12.81; O98 1.35 11.23 13.86; H102 5.42 11.12 14.78; O105 4.76 11.66 14.23; Si112 1.23 10.92 15.43; I113 -1.13 10.94 16.03; I114 2.39 12.68 16.67; I115 2.22 8.76 15.96; N116 6.21 10.13 15.86; H117 7.09 9.71 15.56; H118 6.36 10.55 16.77; H119 5.54 9.38 15.96", "saddle 1": "Si81 5.10 12.32 12.81; O98 1.18 11.15 13.96; H102 4.08 11.63 14.68; O105 4.96 11.67 14.29; Si112 0.78 10.91 15.50; I113 -1.40 12.05 15.92; I114 2.30 12.20 16.94; I115 0.14 8.62 16.09; N116 3.22 9.37 15.41; H117 4.16 9.58 15.07; H118 3.31 9.15 16.40; H119 2.98 8.49 14.96", "saddle 2": "Si81 5.12 12.30 12.78; O98 1.28 11.16 13.87; H102 4.74 12.26 14.96; O105 4.95 11.60 14.25; Si112 1.24 10.74 15.42; I113 -0.49 12.02 16.60; I114 3.07 13.20 16.43; I115 0.25 8.47 15.71; N116 2.99 10.09 15.63; H117 3.66 10.63 15.03; H118 3.33 10.19 16.59; H119 3.05 9.11 15.36", "saddle 3": "Si81 5.15 12.26 12.80; O98 1.34 11.10 13.84; H102 4.87 13.05 15.08; O105 5.00 11.86 14.40; Si112 1.63 10.48 15.31; I113 1.35 12.20 16.99; I114 4.64 14.71 15.77; I115 0.10 8.64 15.74; N116 3.30 10.01 15.35; H117 4.31 11.19 14.73; H118 3.66 9.82 16.29; H119 3.56 9.22 14.76", "the path's end": "Si81 5.14 12.25 12.83; O98 1.34 11.12 13.84; H102 4.94 13.40 15.26; O105 5.04 11.79 14.38; Si112 1.61 10.49 15.31; I113 1.43 12.26 16.97; I114 4.69 14.94 15.82; I115 -0.05 8.76 15.75; N116 3.24 9.94 15.37; H117 4.35 11.15 14.70; H118 3.59 9.75 16.31; H119 3.50 9.16 14.77"}, "run_times": ["search for the lowest product with the learned potential PET-MAD and D3(BJ), 2 runs (117 to 119 atoms): 356 to 469 s each on 16 vCPUs (AMD EPYC).", "first guesses at the step's saddles with the learned potential PET-MAD and D3(BJ), 2 runs (117 to 119 atoms): 433 to 594 s each on 16 vCPUs (AMD EPYC).", "relaxations with a learned potential, and not DFT, 3 runs (115 to 119 atoms): 25 to 40 s each on one shared H100.", "checks of the proposed structures with the learned potential PET-MAD and D3(BJ), 3 runs (117 to 119 atoms): 25 to 360 s each on 8 vCPUs (AMD EPYC, Intel Xeon).", "search for the step's paths with the learned potential PET-MAD and D3(BJ) (119 atoms): 5,680 s on 16 vCPUs (Intel Xeon).", "searches for saddles and their ends with a learned potential, and not DFT, 3 runs (119 atoms): 33 to 370 s each on one shared H100.", "single points of a molecule or a capped cluster in HSE06-D3(BJ), ωB97M-V, r²SCAN+rVV10, in a triple-zeta basis, in PySCF, 10 runs (2 to 16 atoms): 7 to 232 s each on 8 vCPUs (AMD EPYC, Intel Xeon).", "CCSD(T) of a molecule or a capped cluster in a triple-zeta basis, with MP2 in a quadruple-zeta one, in PySCF, 8 runs (12 to 16 atoms): 616 to 2,100 s each on 16 vCPUs (AMD EPYC, Intel Xeon).", "CCSD(T) of a molecule or a capped cluster in a triple-zeta basis, with MP2 in a quadruple-zeta one, in PySCF, 2 runs (2 to 4 atoms): 7 to 10 s each on 8 vCPUs (AMD EPYC, Intel Xeon)."]}